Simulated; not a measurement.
{"formula": "Mg14ZnBi", "space_group": "P-6m2", "property": "relaxed structure and formation energy", "method": {"name": "r²SCAN", "program": "dft", "known_error": "On alloys and other crystals with few anions or none in our tests, it missed measured formation enthalpies by 0.05 eV per atom and volumes by 1.5% on average. Its competing phases and elements may have used any of our builds. Put on one zero, their energies agreed within 0.13 meV per atom in nine of ten, but about one magnetic run in fifty ended in another state."}, "notes": ["A learned potential took the relaxation's first steps, and DFT finished it. No distortion of lower symmetry was looked for, except any that an order of spins or orbitals brings, so the crystal may be unstable against one.", "The values with spin–orbit coupling rest on a further run, with no atom moved. All the others leave it out.", "The hull is built from a list of measured and predicted phases of these elements, in the same method. Most of those were relaxed by a learned potential and then loosely by DFT, which in a few left the potential's cell as it was.", "Without spin–orbit coupling, which lowers free atoms of Tl, Pb, Bi and Po, the cohesive energy is too high.", "The states at the Fermi level are averaged over about 0.1 eV.", "A label such as Mg1 counts that element's sites, in the structure's order.", "The formation energy is relative to hcp Mg, hcp Zn and rhombohedral Bi.", "The relaxed crystal is itself among the listed phases, one from the Materials Project."], "caution": "Some of these results are doubtful; see the notes after them.", "structure": {"cell": {"a": 6.334, "c": 10.284}, "sites": [["Mg", "2g", 0, 0, 0.2494], ["Mg", "3j", 0.835, 0.165, 0], ["Mg", "3k", 0.8332, 0.1668, 0.5], ["Mg", "6n", 0.5001, 0.4999, 0.2392], ["Zn", "1c", "1/3", "2/3", 0], ["Bi", "1d", "1/3", "2/3", 0.5]], "relaxed_in": "r²SCAN", "before_relaxation": {"source": "a calculated one from the Materials Project", "space_group": "P-6m2", "cell": {"a": 6.386, "c": 10.402}, "sites": [["Mg", "2g", 0, 0, 0.2493], ["Mg", "3j", 0.834, 0.166, 0], ["Mg", "3k", 0.8335, 0.1665, 0.5], ["Mg", "6n", 0.5015, 0.4985, 0.2406], ["Zn", "1c", "1/3", "2/3", 0], ["Bi", "1d", "1/3", "2/3", 0.5]]}}, "values": {"formation_energy_eV_per_atom": -0.01, "energy_above_hull_meV_per_atom": 56, "cohesive_energy_eV_per_atom": 1.74, "band_gap_eV": 0.0, "states_at_fermi_level_per_eV_per_atom": 0.36, "unenhanced_sommerfeld_coefficient_mJ_per_K2_per_mol_of_atoms": 0.85, "density_g_per_cm3": 2.86, "volume_Å3_per_atom": 22.33, "magnetic_order": "none", "formation_energy_with_spin_orbit_eV_per_atom": -0.004, "band_gap_with_spin_orbit_eV": 0.0, "states_at_fermi_level_with_spin_orbit_per_eV_per_atom": 0.37, "dimensions_of_bonding": 3, "is_polar": false, "nearest_neighbours_Å": {"Mg–Mg": 3.07, "Mg–Zn": 3.07, "Mg–Bi": 3.17}, "neighbours": {"Mg1": "12 Mg (3 at 3.14, 3 at 3.16 and 6 at 3.17 Å) [anticuboctahedron]", "Mg2": "10 Mg at 3.07 to 3.20 Å and 2 Zn at 3.17 Å [anticuboctahedron]", "Mg3": "10 Mg (4 at 3.16, 2 at 3.17 and 4 at 3.24 Å) and 2 Bi at 3.17 Å [anticuboctahedron]", "Mg4": "1 Zn at 3.07 Å, 10 Mg at 3.07 to 3.24 Å and 1 Bi at 3.25 Å [anticuboctahedron]", "Zn": "12 Mg (6 at 3.07 and 6 at 3.17 Å) [anticuboctahedron]", "Bi": "12 Mg (6 at 3.17 and 6 at 3.25 Å) [anticuboctahedron]"}, "lowest_mixture_of_other_formulas": [{"formula": "Mg", "share_of_atoms": 0.75}, {"formula": "Mg3Bi2", "space_group": "Ia-3", "share_of_atoms": 0.156, "formation_energy_eV_per_atom": -0.324, "structure_is_from": "the Materials Project"}, {"formula": "MgZn2", "space_group": "P6_3/mmc", "share_of_atoms": 0.094, "formation_energy_eV_per_atom": -0.165, "structure_is_from": "the Materials Project"}], "energy_above_that_mixture_meV_per_atom": 56}, "notes_on_the_results": {"notes": ["Learned potentials relaxed some other structures of this formula and put them higher, and DFT didn't calculate them, so one may still be lower. The nearest is in space group Amm2, and is estimated to lie about 10 meV per atom higher.", "No moments survive from a start with parallel spins."]}, "run_times": {"relaxation_and_ground_state": ["The learned potential PET-MAD, first guess at the structure, which DFT may not use (16 atoms): 10 s on 4 vCPUs (AMD EPYC).", "r²SCAN single point, 4 runs (16 atoms): from 20 s (144 k-points, light settings) to 33 s (48 k-points, spin-polarised) on 4 vCPUs, summing to 1.7 min.", "r²SCAN relaxation (16 atoms, 144 k-points, 4 steps): 28 s on 4 vCPUs (Intel Xeon 6975P-C).", "r²SCAN single point with band energies (16 atoms, 144 k-points, bands at 88 k-points): 38 s on 4 vCPUs (AMD EPYC 9R45).", "r²SCAN single point with density of states (16 atoms, 75 k-points, 600-point k-mesh for the density of states): 32 s on 4 vCPUs (Intel Xeon 6975P-C).", "r²SCAN+SOC single point with density of states (16 atoms, 75 k-points, 600-point k-mesh for the density of states): 94 s on 4 vCPUs (Intel Xeon 6975P-C).", "Together these used 20 vCPU-minutes."]}}